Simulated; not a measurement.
{"formula": "Rb3Ce3NpS8", "space_group": "R-3m", "property": "refractive index and optical absorption", "method": {"name": "r²SCAN+rVV10 by independent particles, moved to HSE06's gap, without excitons, local fields, phonons or spin–orbit coupling", "program": "dft", "known_error": "In our test on PbTe, whose gap spin–orbit coupling nearly closes, this method falsely made it a solar cell of 28% efficiency."}, "notes": ["Spin–orbit coupling, which is left out, splits a partly filled f shell, and may change the gap and this spectrum markedly.", "The onsets share the error of HSE06's gap. We have no test on such magnets, and in our tests on four magnetic dioxides of actinides HSE06 missed the measured gap by 0.3 eV on average.", "Coordinates of k are in the reciprocal axes of the conventional cell.", "The remaining notes are on the crystal's structure and ground state.", "r²SCAN leaves the 4f electron of trivalent Ce at the Fermi level, which can make an insulator a metal. A partly filled 4f shell has several states in r²SCAN, and a calculation can end in one that is up to 0.1 eV per atom above the lowest.", "A partly filled 5f shell has several states in r²SCAN, and a calculation can end in one that is up to 0.1 eV per atom above the lowest, with another gap and another ranking of the magnetic orders.", "The ground state's moments on neptunium are the spins alone, without the orbital moments that spin–orbit coupling brings. The real moments on neptunium, and their order, may be quite different, or they may vanish.", "r²SCAN puts the filled 5f levels of neptunium too high and the empty ones too low, so the real gap may be much wider than r²SCAN's.", "The ground state's two gaps alone don't show whether spin–orbit coupling has inverted the bands.", "r²SCAN+rVV10 can choose the wrong magnetic order, or give one to a crystal that really has none."], "caution": "Some of these results are doubtful; see the notes after them.", "structure": {"cell": {"a": 8.361, "c": 23.046}, "sites": [["Rb", "9d", 0.5, 0, 0.5], ["Ce", "9e", 0.5, 0, 0], ["Np", "3a", 0, 0, 0], ["S", "6c", 0, 0, 0.2674], ["S", "18h", 0.1593, 0.8407, 0.0632]], "relaxed_in": "r²SCAN+rVV10", "starting_structure": "a calculated one from the Alexandria database"}, "values": {"refractive_index_at_long_wavelengths": 2.05, "electronic_permittivity": 4.22, "refractive_index_at_589_nm": 2.24, "refractive_index_at_589_nm_by_polarisation": {"across c": 2.37, "along c": 1.95}, "birefringence_at_long_wavelengths": 0.223, "birefringence_at_589_nm": 0.419, "abbe_number": null, "onset_of_direct_absorption_at_1_per_μm_eV": 2.44, "onset_above_band_gap_eV": 0.0, "onset_of_direct_absorption_at_10_per_μm_eV": 2.44, "direct_absorption_at_589_nm_per_μm": 0, "efficiency_of_an_ideal_solar_cell_0.5_μm_thick_by_direct_absorption_percent": 10.9}, "ground_state": {"method": "r²SCAN+rVV10", "program": "dft", "energy_above_hull_meV_per_atom": 18, "magnetic_order": "ferromagnetic", "kind_of_order_is_decided_in_this_method": false}, "notes_on_the_results": {"notes": ["Spin–orbit coupling takes much of r²SCAN+rVV10's gap, so this spectrum, which lacks it, may be far from the real one.", "Every transition is moved up by 2.29 eV, which makes the least direct gap 2.44 eV, as in HSE06. That is also its band gap.", "The transition across r²SCAN+rVV10's least direct gap, at the zone-boundary point k = (0, 0.5, 1), is forbidden or nearly so: its Kane energy 2|p|²/m is under 0.01 eV. No transition at that point up to 3.0 eV higher has a mean Kane energy of 1 eV. But absorption is strong just above that gap, so the transition across the least direct gap doesn't describe the edge.", "Some polarisation reaches 1 per μm at 2.44 eV, and at 2.87 eV all of them do, a spread of 0.43 eV. By axis, it is first reached at 2.44 eV across c and 2.87 eV along c. In between, the strongest absorption falls back to 0.48 per μm, at 2.78 eV.", "Up to 9 eV, the mean ε₂, smoothed by 0.1 eV, has peaks of 3.2 at 2.6 eV, 0.28 at 3.5 eV, 1.5 at 5.1 eV and 5.4 at 6.3 eV.", "The mean index rises by 0.2647 from 656 to 486 nm, for an Abbe number of 4.7, which doesn't count, since the crystal absorbs at or near those wavelengths.", "Sunlight (AM1.5G) offers 6.9 mA/cm² above the band gap of 2.44 eV, of which a film 500 nm thick on a mirror, with no reflection at its front, absorbs 5.5. With only the radiative loss of a perfect absorber with that gap, a film's efficiency would be 10.9%. That is as uncertain as the absorption near the edge.", "The shift exceeds the gap that it corrects, so the strength of the absorption near the edge is uncertain. Where that absorption is strong, the index is uncertain too, even at long wavelengths. In a magnet one shift for all transitions is crude, and those within an ion's own shell, which colour many such crystals, are missing. With Np, spin–orbit coupling could lower the edge by anything from almost nothing to about 1.2 eV, and no value from this spectrum is corrected for that. If p, d or f levels of Np form a band edge, spin–orbit coupling mixes them, which can brighten a weak or forbidden transition, though not one that parity forbids, and can shrink the spread between polarisations. r²SCAN+rVV10 misplaces the f levels of Ce and Np, so the transitions from or to them are unreliable."]}, "run_times": {"this_property": ["HSE06 single point with band energies, 2 runs (15 atoms, 16 k-points, bands at 5 k-points, spin-polarised): 5.8 to 22 min each on 16 vCPUs (Intel Xeon).", "PBEsol+U single point, with its SCF unconverged (15 atoms, 6 k-points, spin-polarised): 6.9 min on 4 vCPUs (Intel Xeon).", "PBEsol+U single point, 2 runs (15 atoms, 6 k-points, spin-polarised): 38 s to 8.8 min each on 4 vCPUs (Intel Xeon).", "PBEsol+U search for the lowest filling of the orbitals (15 atoms, 6 k-points, spin-polarised, light settings): 3.8 min on 4 vCPUs (Intel Xeon).", "r²SCAN+rVV10 single point with independent-particle optics, 2 runs (15 atoms, 256 k-points, spin-polarised): 8.5 min (1 k-point for the optics, 68 empty bands) and 65 min (129 empty bands, k·p interpolation between the k-points) on 16 vCPUs (Intel Xeon).", "Together these used 28 vCPU-hours."]}}